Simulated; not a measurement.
{"formula": "MgSiO3", "space_group": "C2/c", "property": "band gap under pressure", "method": {"name": "r²SCAN, from cells of slightly less and more volume with the shape and atoms relaxed, at 0 K", "program": "dft", "known_error": "In our tests of r²SCAN on nine mostly stiff crystals without moments, the gap's dE/d ln V was on average 1.0 eV from the measured one and its dE/dP 7 meV per GPa, though a soft crystal's error per GPa can be many times that."}, "notes": ["The remaining notes are on the crystal's structure and ground state.", "A real form can lie above another if it is made at high pressure or temperature. DFT can also misrank two forms, as r²SCAN puts rutile above anatase, and hcp Co above bcc.", "The gap in r²SCAN is typically 20 to 30% too narrow, by our tests."], "caution": "Some of these results are doubtful; see the notes after them.", "structure": {"cell": {"a": 9.39, "b": 8.818, "c": 4.994, "beta": 102.46}, "sites": [["Mg", "4e", 0, 0.0958, 0.25], ["Mg", "4e", 0, 0.7286, 0.25], ["Si", "8f", 0.2017, 0.4095, 0.2853], ["O", "8f", 0.1211, 0.2655, 0.1322], ["O", "8f", 0.1217, 0.0916, 0.6408], ["O", "8f", 0.1469, 0.4419, 0.5784]], "relaxed_in": "r²SCAN", "starting_structure": "a calculated one from the Materials Project"}, "values": {"gap_slope_with_pressure_meV_per_GPa": null, "gap_slope_with_log_volume_eV": null, "least_direct_gap_slope_with_log_volume_eV": null, "hydrostatic_bulk_modulus_GPa": 112}, "measured": ["Measured: bulk modulus 104 GPa (clinoenstatite HP-C2/c, high-pressure phase)."], "ground_state": {"method": "r²SCAN", "program": "dft", "energy_above_hull_meV_per_atom": 9, "band_gap_eV": 5.57, "magnetic_order": "none"}, "notes_on_the_results": {"notes": ["With 2% less and more volume (steps of 0.02 in ln V), and the shape and atoms relaxed, the pressure changes by +2.48 and −1.98 GPa, which is a bulk modulus of 112 GPa. Each 1% of volume changes a by 0.38%, b by 0.39% and c by 0.33%, and the angles too.", "The r²SCAN gap changes by +87 meV when squeezed and by −78 meV when stretched. Those make no single slope. The squeezed side alone gives a dE/d ln V of −4.33 eV and the stretched side −3.89, and neither counts as a result.", "The least direct gap changes by +87 meV when squeezed and by −78 meV when stretched. Those make no single slope. The squeezed side alone gives a dE/d ln V of −4.36 eV and the stretched side −3.90, and neither counts as a result.", "The remaining notes are on the crystal's structure and ground state.", "The crystal lies 9 meV per atom above another structure of this formula, a measured one (COD 1548551) in space group P2_1/c."]}, "run_times": {"this_property": ["r²SCAN relaxation in a fixed cell, 9 runs (20 atoms, 196 k-points): from 20 s (2 steps) to 74 s (7 steps) on 16 vCPUs, summing to 6.8 min.", "r²SCAN single point with band energies, 3 runs (20 atoms, 48 k-points): from 7 s (bands at 59 k-points) to 9 s (bands at 56 k-points) on 16 vCPUs, summing to 23 s.", "Together these used 1.9 vCPU-hours."]}}